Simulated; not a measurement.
{"material": "amorphous B₆₁C₃₃H₆ at 1.824 g/cm³", "family": "covalent amorphous films", "design": {"base": "B", "second": "H", "second_percent": 6, "third": "C", "third_percent": 33, "fourth": null, "fourth_percent": 0, "packing": 68}, "nominal_atomic_percent": {"B": 61.0, "C": 33.0, "H": 6.0}, "method": "One cell of this glass, which learned potentials quenched from the melt and DFT then relaxed. One cell's values scatter about the glass's. Springs hindered gas molecules from forming while it was hot, and where there is Si they also hinder any O from bonding to C or H. The density is an input. So fast a quench leaves far more dangling bonds than a real film has, and the composition may really crystallise or unmix. VASP then calculated the cells in r²SCAN+rVV10 at one k-point, without spin. A cell counts as relaxed if no force is over 0.15 eV/Å. A learned potential proposes how the ions follow a strain or a field, and directions in which it slides are pinned. That can leave one cell's modulus a fifth too high. The moduli are Voigt's averages, an upper bound. Neighbours are counted within 0.4 Å of the sum of their covalent radii but not across four-membered rings, and their means are over the atoms other than hydrogen. The mean bond length averages each kind of bond's median, and leaves out bonds to hydrogen. The formation energy is from the elements' crystals and molecules, whose runs had their own cutoff and k-meshes, with no correction. The electrons' responses are plain r²SCAN's. The spectrum is of independent electrons on a finer mesh, with the empty bands raised by HSE06's shift. The index is at 633 nm, from ε∞ in a finite field, with that spectrum's dispersion. A defect's absorption can pull a cell's index below √ε∞.", "check_against_measurements": {"summary": "Against measurements on deposited films, at their measured densities, this method's mean error, and its root-mean-square error in a change, were: Young's modulus 15% high and 31% (9 cases, and 4 with no value); index 31% high and 76% (10 cases, and 7 with no value); dielectric constant κ 4% low and 23% (13 cases, and 1 with no value). Over amorphous materials of all sorts, they were 1% high and 2% for 50 bond lengths, and 1% high and 13% for 53 coordination numbers. The index did no better than predicting no change. No formation energy or thermal conductivity was compared.", "properties": {"Young's modulus": {"bar": "missed, with an error in a change of 31%, against a bar of 22% and 143% for predicting no change", "least_change_taken_as_resolved": "37%"}, "dielectric constant κ": {"bar": "missed, with an error in a change of 23%, against a bar of 15% and 40% for predicting no change", "least_change_taken_as_resolved": "27%"}, "mean bond length": {"bar": "missed, with an error in a change of 2.7% among films, against a bar of 2% and 22% for predicting no change", "least_change_taken_as_resolved": "4%"}, "mean coordination number": {"bar": "missed, with an error in a change of 13% (15% among films), against a bar of 10% and 69% for predicting no change", "least_change_taken_as_resolved": "17%"}}, "failed": {"refractive index": "an error in a change of 76%, against a bar of 3.5% and 18% for predicting no change"}}, "atoms_in_the_cell": {"B": 64, "C": 35, "H": 6}, "density_g_per_cm3": 1.824, "youngs_modulus_gpa": 197.965, "mean_coordination": 4.525, "mean_bond_length_angstrom": 1.688, "formation_energy_ev_per_atom": 0.353, "pressure_gpa": -4.369, "bulk_modulus_gpa": 117.572, "shear_modulus_gpa": 81.175, "hse06_gap_between_levels_at_gamma_ev": 0.774, "failures": ["It gave no response to a field. Its ε∞ was very uneven or far too large, as a level in the gap can make it, and is left out."], "structure_from_the_learned_potential": {"cubic_cell_side_angstrom": 10.06, "positions_angstrom": {"B": [[5.169, 7.913, 8.324], [2.491, 0.983, 4.619], [8.054, 0.608, 6.37], [5.074, 8.884, 0.395], [9.902, 0.257, 0.056], [2.417, 1.196, 1.333], [1.7, 0.773, 2.982], [7.055, 6.364, 5.997], [9.278, 9.982, 1.688], [6.143, 1.217, 5.961], [4.41, 4.384, 3.139], [6.092, 9.412, 8.114], [5.645, 3.991, 1.787], [4.51, 3.768, 4.724], [8.405, 3.241, 2.194], [5.939, 3.613, 7.193], [2.643, 5.999, 2.476], [0.77, 2.638, 8.751], [7.787, 9.092, 8.82], [3.421, 3.465, 6.041], [2.022, 2.573, 5.587], [1.091, 2.183, 2.023], [0.422, 5.908, 3.741], [5.807, 5.298, 6.323], [3.599, 5.23, 5.647], [8.681, 0.804, 4.29], [3.045, 9.639, 6.92], [1.644, 0.043, 0.115], [3.862, 0.398, 8.27], [8.705, 9.423, 5.208], [2.514, 6.307, 4.936], [8.017, 7.118, 3.27], [5.986, 8.396, 2.011], [6.927, 5.752, 3.267], [1.229, 0.998, 6.518], [4.416, 2.462, 0.002], [4.933, 0.784, 2.017], [1.182, 8.157, 3.753], [6.887, 7.809, 8.289], [8.815, 7.966, 6.279], [1.031, 1.662, 0.206], [0.685, 9.372, 2.679], [2.137, 9.507, 1.691], [5.831, 6.667, 9.544], [4.846, 4.812, 7.936], [9.9, 8.13, 5.152], [7.983, 5.945, 4.64], [6.072, 3.078, 0.31], [7.351, 9.426, 4.127], [7.256, 8.971, 5.934], [1.293, 2.518, 7.114], [7.379, 1.896, 4.889], [0.551, 8.984, 0.977], [9.946, 0.929, 2.976], [9.627, 1.621, 1.233], [5.013, 6.573, 1.689], [3.594, 2.192, 4.898], [7.625, 9.821, 2.167], [2.422, 2.447, 8.489], [6.875, 2.465, 1.764], [4.283, 3.138, 7.541], [5.056, 2.581, 6.029], [1.708, 2.501, 3.935], [3.87, 3.505, 1.557]], "C": [[6.427, 10.02, 6.713], [5.621, 5.411, 2.581], [0.149, 1.592, 7.537], [9.017, 0.797, 7.662], [5.209, 5.217, 9.37], [8.887, 0.043, 8.849], [1.485, 3.615, 2.783], [4.262, 7.274, 7.259], [7.257, 8.428, 2.919], [5.838, 7.535, 0.753], [4.859, 9.468, 9.039], [4.651, 9.286, 1.979], [1.443, 8.575, 5.27], [9.039, 3.958, 3.305], [8.006, 4.433, 4.256], [2.358, 7.602, 5.774], [3.256, 8.099, 6.726], [1.891, 9.943, 5.765], [3.902, 1.843, 1.378], [8.452, 2.617, 0.9], [0.296, 4.422, 3.283], [7.192, 3.467, 4.843], [2.784, 4.415, 2.324], [4.944, 4.128, 0.309], [4.382, 5.885, 6.843], [7.519, 7.541, 6.85], [7.384, 2.481, 0.005], [1.757, 6.637, 3.588], [5.967, 3.89, 5.541], [3.43, 8.569, 1.838], [3.833, 2.031, 8.645], [9.294, 6.859, 4.211], [6.946, 0.818, 3.829], [3.482, 7.056, 1.625], [6.524, 1.032, 2.386]], "H": [[3.169, 6.904, 0.575], [0.203, 3.658, 8.971], [2.242, 9.757, 9.178], [6.959, 3.266, 7.691], [0.402, 7.847, 0.642], [7.372, 1.605, 9.425]]}}, "structure_relaxed_by_dft": {"cubic_cell_side_angstrom": 10.06, "positions_angstrom": {"B": [[5.147, 7.894, 8.288], [2.516, 1.009, 4.615], [7.896, 0.63, 6.487], [5.006, 8.81, 0.366], [9.936, 0.23, 0.032], [2.46, 1.213, 1.287], [1.762, 0.796, 2.912], [7.135, 6.328, 6.106], [9.338, 9.956, 1.671], [6.177, 1.234, 5.962], [4.414, 4.322, 3.157], [6.027, 9.4, 8.128], [5.625, 4.021, 1.841], [4.533, 3.784, 4.753], [8.487, 3.277, 2.159], [5.891, 3.566, 7.216], [2.649, 5.987, 2.482], [0.559, 2.618, 8.637], [7.793, 9.037, 8.905], [3.35, 3.503, 6.043], [1.968, 2.547, 5.575], [1.12, 2.223, 1.964], [0.466, 5.922, 3.822], [5.925, 5.24, 6.402], [3.506, 5.22, 5.729], [8.745, 0.756, 4.117], [3.048, 9.661, 6.892], [1.684, 0.04, 0.076], [3.79, 0.415, 8.315], [8.668, 9.536, 5.229], [2.436, 6.295, 4.993], [8.006, 7.145, 3.384], [6.029, 8.379, 1.964], [6.923, 5.708, 3.43], [1.253, 0.982, 6.558], [4.251, 2.56, 10.037], [4.979, 0.787, 1.97], [1.26, 8.194, 3.73], [6.864, 7.82, 8.317], [8.811, 8.214, 6.327], [1.08, 1.666, 0.144], [0.752, 9.382, 2.663], [2.186, 9.505, 1.658], [5.74, 6.642, 9.527], [4.896, 4.845, 7.862], [9.937, 8.114, 5.184], [8.016, 5.981, 4.697], [6.251, 3.341, 0.377], [7.327, 9.411, 4.104], [7.259, 8.998, 5.957], [1.181, 2.553, 7.033], [7.443, 1.857, 4.911], [0.613, 8.965, 0.965], [10.03, 0.969, 2.925], [9.675, 1.582, 1.185], [5.025, 6.549, 1.734], [3.647, 2.17, 5.036], [7.713, 9.851, 2.215], [2.175, 2.35, 8.647], [6.953, 2.447, 1.73], [4.231, 3.082, 7.48], [5.109, 2.552, 6.033], [1.547, 2.364, 3.872], [3.909, 3.489, 1.622]], "C": [[6.398, 10.039, 6.759], [5.646, 5.423, 2.631], [0.127, 1.497, 7.511], [8.962, 0.734, 7.668], [5.122, 5.214, 9.322], [8.878, 10.06, 8.885], [1.497, 3.609, 2.817], [4.304, 7.307, 7.186], [7.25, 8.409, 2.897], [5.819, 7.504, 0.73], [4.807, 9.494, 9.061], [4.685, 9.286, 1.972], [1.43, 8.612, 5.244], [9.076, 4.01, 3.29], [7.984, 4.443, 4.214], [2.332, 7.619, 5.776], [3.263, 8.137, 6.674], [1.91, 9.979, 5.718], [3.942, 1.827, 1.332], [8.52, 2.623, 0.889], [0.337, 4.443, 3.351], [7.227, 3.452, 4.837], [2.828, 4.401, 2.376], [4.921, 4.055, 0.239], [4.454, 5.942, 6.723], [7.552, 7.597, 6.881], [7.417, 2.548, 0.003], [1.784, 6.675, 3.579], [5.984, 3.881, 5.532], [3.471, 8.555, 1.778], [3.668, 2.099, 8.637], [9.344, 6.89, 4.275], [6.999, 0.802, 3.758], [3.496, 7.004, 1.615], [6.533, 1.055, 2.333]], "H": [[3.216, 6.786, 0.566], [9.918, 3.523, 8.963], [2.264, 9.74, 9.13], [6.871, 3.168, 7.749], [0.512, 7.82, 0.643], [7.331, 1.71, 9.38]]}}, "run_times": ["melt and quenches on learned NEPs in LAMMPS, and an anneal on PET-MAD-S 1.6, 6 runs (101 to 105 atoms): 2,741 to 2,940 s each on 4 vCPUs (Intel Xeon).", "r²SCAN+rVV10 relaxation in VASP, 6 runs (101 to 105 atoms): 524 to 1,590 s each on 16 vCPUs (AMD EPYC, Intel Xeon).", "r²SCAN response to a field in VASP, 4 runs (101 to 105 atoms): 650 to 1,827 s each on 16 vCPUs (AMD EPYC, Intel Xeon).", "r²SCAN response to a field in VASP (again, by damped steps, as the Born charges had missed their sum rule), with no result: 8,344 s on 16 vCPUs (AMD EPYC).", "r²SCAN+rVV10 force constants in VASP, 2 runs (104 to 105 atoms): 619 to 751 s each on 16 vCPUs (AMD EPYC).", "r²SCAN+rVV10 elastic constants in VASP, 5 runs (101 to 105 atoms): 831 to 1,391 s each on 16 vCPUs (AMD EPYC).", "HSE06 levels in VASP, 4 runs (101 to 105 atoms): 54 to 104 s each on 16 vCPUs (AMD EPYC, Intel Xeon).", "r²SCAN optical spectrum in VASP, 4 runs (101 to 105 atoms): 202 to 369 s each on 16 vCPUs (AMD EPYC, Intel Xeon).", "r²SCAN response to a field in VASP (again, by damped steps, as the Born charges had missed their sum rule) (101 atoms): 5,114 s on 16 vCPUs (AMD EPYC).", "r²SCAN+rVV10 force constants in VASP, with no result, 2 runs: 373 to 518 s each on 16 vCPUs (AMD EPYC).", "r²SCAN+rVV10 elastic constants in VASP, with no result: 250 s on 16 vCPUs (Intel Xeon)."]}